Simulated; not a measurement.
{"material": "Pca2₁ HfO₂(100) on Pnma NiSi(001)", "what": "A dielectric film's permittivity, and the inverse capacitance of its ideal interface, calculated in r²SCAN+rVV10", "check_against_measurements": "The interface capacitance from this method failed its check against measurements, so it is only an ideal, abrupt interface's and shouldn't be taken for a real device's. On six measured capacitors it did worse than guessing, being about 60 m²/F too low for two of amorphous Al₂O₃, for which sapphire stood in, and from 7 too low to 9 too high for the others. The permittivities were far better than guessing, but also missed the bars that were set beforehand: the static one through a few crystals with soft modes, and the electronic one narrowly.", "cell": {"method": "Both lattices are from r²SCAN+rVV10 in VASP, and the electrode is strained to fit the film. This is the pair's smallest fit, whose faces needn't be those that would grow. The learned potential PET-MAD, with D3's dispersion, relaxed 32 placings and chose the endings and how the two lie. r²SCAN+rVV10 in our DFT code then relaxed the stack to 0.01 eV/Å, within any symmetry that it nearly had, and with the electrode's last 3 Å held where that potential left it. The DFT runs have no spin. It wasn't searched for unstable modes, and nothing tests whether the two would react.", "film": {"bulk_lattice_lengths_A": [5.223, 5.015, 5.037], "atoms": 108, "thickness_between_outer_atoms_A": 23.0, "plane_at_the_interface_before_relaxing": "2 O"}, "electrode": {"bulk_lattice_lengths_A": [5.109, 3.329, 5.567], "atoms": 60, "thickness_between_outer_atoms_A": 12.8, "plane_at_the_interface_before_relaxing": "3 Si", "strain_in_the_plane": "+0.4% and −1.4%"}, "shortest_distance_across": "1.72 Å, from the electrode's Si to the film's O"}, "definitions": "The permittivity is along the film's normal. For a film of thickness t, 1/C per area is t/(ε ε₀) plus this one interface's inverse capacitance, and a capacitor's other interface adds its own. t counts from where the film would begin if all its atoms had the density of its middle, and each Å by which that plane is moved into the film adds 11.29/ε m²/F. A negative value only means that the film acts thinner than t. The added oxide thickness is the same quantity in Å of SiO₂. The electrode's imperfect screening is included. A small part of that, the Fermi level's rise within its bands, was worked out from its levels outside the program. Here t counts from 1.02 Å above the electrode's highest atom. Our DFT code's own output counts t from the input's dielectric_boundary, midway between the two sides, and lacks that small part, so it prints another value.", "with_relaxed_ions": {"method": "r²SCAN+rVV10, on 5×3 k-points with 0.15 eV of Gaussian smearing. A charged sheet over the film draws in 3×10¹² electrons per cm², and the values come from a straight line through the potential's change in the film. The ions relax in its field, at 0 K, with the film free along its normal and in shear but clamped in its plane. Constant forces cancel those that the first relaxation left.", "program": "Our DFT code (PAW, 500 eV)", "known_error": "The permittivity was a median of 4% from measurements at room temperature, on 39 crystals, but four of the five measured above 30 came out 18 to 110% too high. The inverse capacitance failed its check, and in trials on about 40 stacks a thicker film, a tighter relaxation or an electrode's finer k-mesh moved it by up to 0.8 m²/F, but for one that then fell into another structure.", "errors_from_the_lines_bend_and_any_leak_alone": {"permittivity": 0.08, "inverse_capacitance_m2_per_F": 0.03}, "static_permittivity": 18.5, "inverse_interface_capacitance_m2_per_F": 0.4, "added_oxide_thickness_A": 0.2}, "with_frozen_ions": {"method": "r²SCAN+rVV10, on 5×3 k-points with 0.15 eV of Gaussian smearing. A charged sheet over the film draws in 3×10¹² electrons per cm², and the values come from a straight line through the potential's change in the film. The ions are frozen.", "program": "Our DFT code (PAW, 500 eV)", "known_error": "The permittivity was 5% too high on average, against 36 measured crystals. This inverse capacitance wasn't compared with measurements. A k-mesh twice as fine moved it by up to 0.3 m²/F on ten electrodes. VASP repeated it within 0.5 on five of the six stacks that had a value in both codes.", "errors_from_the_lines_bend_and_any_leak_alone": {"permittivity": 0.02, "inverse_capacitance_m2_per_F": 0.1}, "electronic_permittivity": 4.63, "inverse_interface_capacitance_m2_per_F": 0.4, "added_oxide_thickness_A": 0.1}, "bulk_crystal": {"method": "The dielectric response of the film's bulk crystal in r²SCAN+rVV10, along the film's normal, at 0 K and in a fixed cell", "program": "our DFT code", "known_error": "Against measurements, the electronic value was 5% too high on average (41 crystals). The static one was a median of 5% off (43), but up to 60% too high where a mode is soft, and over three times too high in rutile.", "pressure_at_this_lattice_GPa": 0.8, "static_permittivity": 18.5, "electronic_permittivity": 4.67}, "structure": {"about": "As relaxed above. The first 108 atoms are the film's.", "cell_in_the_plane_A": [[0.0, 5.037], [-10.029, 0.0]], "symbols": "O O Hf Hf O O O O Hf Hf O O O O Hf Hf O O O O Hf Hf O O O O Hf Hf O O O O Hf Hf O O O O Hf Hf O O O O Hf Hf O O O O Hf Hf O O O O Hf Hf O O O O Hf Hf O O O O Hf Hf O O O O Hf Hf O O O O Hf Hf O O O O Hf Hf O O O O Hf Hf O O O O Hf Hf O O O O Hf Hf O O Si Ni Ni Si Si Ni Ni Si Si Ni Ni Si Si Ni Ni Si Si Ni Ni Si Si Ni Ni Si Si Ni Ni Si Si Ni Ni Si Si Ni Ni Si Si Ni Ni Si Si Ni Ni Si Si Ni Ni Si Si Ni Ni Si Si Ni Ni Si Si Ni Ni Si", "positions_A": "-9.96 3.85 43.15; -2.49 1.16 42.96; -3.76 2.57 42.22; -1.17 5.02 42.04; -2.25 3.47 41.35; -4.87 1.31 41.11; -4.85 3.82 40.56; -2.21 0.87 40.23; -1.15 2.55 39.63; -3.78 5.05 39.32; -2.78 3.32 38.73; -0.12 1.29 38.34; -0.14 3.80 38.00; -2.79 0.77 37.55; -3.80 2.55 37.00; -1.14 0.02 36.67; -2.13 3.27 36.12; -4.79 1.28 35.65; -4.78 3.80 35.41; -2.13 0.73 34.91; -1.13 2.54 34.38; -3.81 0.02 34.04; -2.82 3.24 33.51; -0.16 1.28 33.00; -0.16 3.80 32.80; -2.83 0.72 32.28; -3.81 2.54 31.76; -1.13 0.02 31.42; -2.12 3.24 30.89; -4.78 1.28 30.38; -4.78 3.79 30.18; -2.12 0.72 29.66; -1.13 2.54 29.14; -3.81 0.02 28.80; -2.82 3.24 28.27; -0.16 1.27 27.76; -0.16 3.79 27.55; -2.82 0.73 27.04; -3.83 2.53 26.51; -1.14 0.02 26.18; -2.15 3.25 25.63; -4.79 1.27 25.16; -4.79 3.80 24.89; -2.15 0.74 24.40; -1.20 2.55 23.89; -3.81 5.02 23.50; -2.80 3.29 22.91; -0.16 1.25 22.65; -0.12 3.80 22.26; -2.83 0.79 21.66; -3.93 2.48 21.09; -1.13 0.07 21.03; -2.01 3.40 20.38; -5.68 1.67 20.17; -4.95 3.85 43.15; -7.51 1.16 42.96; -8.77 2.57 42.22; -6.19 5.02 42.04; -7.26 3.47 41.35; -9.89 1.31 41.11; -9.87 3.82 40.56; -7.23 0.87 40.23; -6.17 2.55 39.63; -8.79 5.05 39.32; -7.79 3.32 38.73; -5.14 1.29 38.34; -5.16 3.80 38.00; -7.80 0.77 37.55; -8.82 2.55 37.00; -6.15 0.02 36.67; -7.15 3.27 36.12; -9.81 1.28 35.65; -9.80 3.80 35.41; -7.14 0.73 34.91; -6.15 2.54 34.38; -8.82 0.02 34.04; -7.84 3.24 33.51; -5.17 1.28 33.00; -5.18 3.80 32.80; -7.84 0.72 32.28; -8.83 2.54 31.76; -6.15 0.02 31.42; -7.13 3.24 30.89; -9.80 1.28 30.38; -9.80 3.80 30.18; -7.13 0.72 29.67; -6.15 2.54 29.14; -8.83 0.02 28.80; -7.84 3.23 28.27; -5.18 1.27 27.76; -5.18 3.79 27.55; -7.83 0.72 27.05; -8.82 2.53 26.51; -6.15 0.02 26.18; -7.15 3.26 25.63; -9.81 1.26 25.18; -9.83 3.77 24.92; -7.14 0.75 24.45; -6.11 2.51 23.87; -8.80 5.02 23.61; -7.78 3.27 23.01; -5.11 1.26 22.56; -5.21 3.79 22.20; -7.80 0.77 21.88; -8.84 2.40 21.37; -6.22 4.99 20.86; -7.86 3.77 20.20; -10.00 1.38 20.11; -1.46 0.89 6.00; -9.82 4.45 6.42; -9.82 1.89 7.08; -1.47 3.42 7.55; -9.82 0.21 8.58; -1.46 1.79 9.15; -1.46 4.30 9.82; -9.82 2.72 10.40; -1.45 0.92 11.34; -9.80 4.38 11.94; -9.80 1.87 12.61; -1.44 3.45 13.21; -9.79 0.21 14.15; -1.41 1.80 14.73; -1.43 4.33 15.39; -9.82 2.75 16.07; -1.51 1.01 17.01; -10.03 4.39 17.64; -9.79 1.94 18.21; -1.69 3.23 18.70; -4.81 0.89 6.00; -3.14 4.45 6.42; -3.14 1.89 7.08; -4.81 3.42 7.55; -3.14 0.21 8.58; -4.81 1.79 9.15; -4.81 4.30 9.82; -3.13 2.72 10.40; -4.81 0.91 11.35; -3.11 4.38 11.92; -3.13 1.87 12.60; -4.81 3.45 13.14; -3.11 0.22 14.13; -4.85 1.78 14.64; -4.81 4.29 15.31; -3.14 2.74 15.88; -4.79 0.86 16.82; -3.05 4.44 17.35; -3.36 1.96 18.05; -4.64 3.76 18.76; -8.15 0.89 6.00; -6.48 4.45 6.42; -6.48 1.89 7.08; -8.15 3.42 7.55; -6.48 0.21 8.58; -8.15 1.78 9.14; -8.15 4.29 9.81; -6.49 2.72 10.40; -8.16 0.92 11.33; -6.51 4.38 11.93; -6.50 1.86 12.60; -8.16 3.43 13.25; -6.52 0.20 14.14; -8.15 1.79 14.82; -8.18 4.31 15.46; -6.45 2.72 16.01; -8.10 0.86 17.16; -6.39 4.41 17.46; -6.22 1.95 18.17; -8.10 3.51 18.50"}, "run_times": ["structure search with the learned potential PET-MAD and D3 (168 atoms): 234 s on 16 vCPUs (Intel Xeon).", "r²SCAN+rVV10 relaxation of the stack in our DFT code (168 atoms): 904 s on 32 vCPUs (AMD EPYC).", "r²SCAN+rVV10 gating of the stack with frozen ions in our DFT code (168 atoms): 910 s on 32 vCPUs (AMD EPYC).", "r²SCAN+rVV10 gating of the stack with relaxed ions in our DFT code (168 atoms): 2,084 s on 60 vCPUs (AMD EPYC).", "r²SCAN+rVV10 dielectric response of the bulk crystal in our DFT code (12 atoms): 57 s on 16 vCPUs (AMD EPYC)."]}